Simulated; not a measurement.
{"formula": "FeZrCl6", "space_group": "C2/c", "property": "orbital make-up of the electronic states", "method": {"name": "r²SCAN+U+rVV10 (U = 2.5 eV on Fe), with Löwdin's projections of the states", "program": "our DFT code", "known_error": "In our tests on eleven compounds of Cr to Ni, VASP's U, which acts on other orbitals than our DFT code's, gave the d states 1 to 9 points more of the valence edge, in one made the lowest empty state another band's, and moved the d states' centre up by up to 0.4 eV and the anion's p down by up to 0.6 in the five where those were compared, while another choice of orbitals often changes a share by 10 to 60% of itself."}, "notes": ["Our DFT code projects the states on free atoms' orbitals, made orthogonal by Löwdin's method, and our own script averages over energy, so counts and shares are approximate.", "A shell's centre is the mean energy of the middle 80% of its filled states, over all its element's atoms, and its marks are the means around their 10% and 90% points. Its count includes its share of the bonds, so a formally empty shell has one too.", "Energies are from the valence-band top, and states are counted down to −12 eV, or −17 for Zr 4d and Cl 3p. A shell may have gaps between its marks, so its centre is a mean and needn't be a level. Weight in a distant band can pull a mark far out, and the centre too.", "The U lowers the filled states of the shell that it acts on and raises the empty ones, so these figures depend on its size.", "The shares of the highest filled and the lowest empty state are means over any states that are degenerate with them. Those within 0.3 eV can differ, since a flatter band nearby can outweigh that state.", "The rest of the states lies in shells that aren't named, such as most elements' outer s, or in no orbital, as between the atoms. Most metals' empty p shells aren't projected on, so their neighbours' counts and shares take in part of that weight.", "The remaining notes are on the crystal's structure and ground state.", "The crystal's structure is within 0.1 Å of space group P-31c.", "In our tests on five chlorides and bromides, the gap in r²SCAN with a U was up to 1.5 eV too narrow.", "r²SCAN+U+rVV10 can choose the wrong magnetic order, or give one to a crystal that really has none.", "With a U, an order of the d orbitals can distort a crystal far more than it really does."], "caution": "The crystal's structure or ground state is in some doubt; see the notes after the results.", "values": {"filled_shells": {"Fe 3d": {"electrons_per_atom": 6.2, "centre_eV": -3.5, "lower_mark_eV": -5.2, "upper_mark_eV": -0.3}, "Zr 4d": {"electrons_per_atom": 2.4, "centre_eV": null, "lower_mark_eV": null, "upper_mark_eV": -2.2}, "Cl 3p": {"electrons_per_atom": 5.4, "centre_eV": -2.61, "lower_mark_eV": -4.2, "upper_mark_eV": -1.3}}, "shares_within_0.3_eV_of_the_valence_band_top_percent": {"Fe 3d": 83, "Cl 3p": 15, "Zr 4d": 1, "the rest": 1}, "shares_within_0.3_eV_of_the_conduction_band_bottom_percent": {"Zr 4d": 73, "Cl 3p": 15, "Fe 3d": 7, "the rest": 5}, "shares_of_the_highest_filled_state_percent": {"Fe 3d": 80, "Cl 3p": 18, "Zr 4d": 1, "the rest": 1}, "shares_of_the_lowest_empty_state_percent": {"Zr 4d": 62, "Fe 3d": 20, "Cl 3p": 13, "the rest": 6}}, "structure": {"cell": {"a": 6.286, "b": 10.877, "c": 11.71, "beta": 90.19}, "sites": [["Fe", "4e", 0, 0.0005, 0.25], ["Zr", "4e", 0, 0.3366, 0.25], ["Cl", "8f", 0.1466, 0.1677, 0.3698], ["Cl", "8f", 0.1738, 0.49, 0.3731], ["Cl", "8f", 0.175, 0.1577, 0.8698]], "relaxed_in": "r²SCAN+U+rVV10 (U = 2.5 eV on Fe)", "starting_structure": "a measured one from the Crystallography Open Database"}, "ground_state": {"method": "r²SCAN+U+rVV10", "program": "our DFT code", "energy_above_hull_meV_per_atom": 0, "magnetic_order": "antiferromagnetic", "kind_of_order_is_decided_in_this_method": false}, "notes_on_the_results": {"notes": ["Part of Zr 4d lies far down, among the s bands, which pull its lower mark down to −13.1 eV, and can pull its centre too, which comes out at −4.31 eV, so neither is given as a value.", "The remaining notes are on the crystal's structure and ground state.", "The crystal's relaxation began in space group P-31c with 16 atoms in the primitive cell, and didn't keep that symmetry.", "The magnetic order is undecided, since the lowest states are too close to rank with confidence.", "The gap depends on the order: in r²SCAN+U+rVV10 and on the same k-points, another state, with a net moment of 4.0 μB per formula unit, has a gap that is 0.06 eV narrower.", "The electrons with a U may settle in several states, and this is the lowest that a search found in this cell."]}, "run_times": {"this_property": ["Our DFT code, r²SCAN+U+rVV10 single point with density of states (16 atoms, 75 k-points, 500-point k-mesh for the density of states, spin-polarised): 2.7 min on 16 vCPUs (AMD EPYC)."]}}